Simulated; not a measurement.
{"material": "amorphous Hf₆₄Sr₃₆ oxide", "nominal_atomic_percent": {"Hf": 24.24, "O": 62.12, "Sr": 13.64}, "how_its_cells_were_made": "The learned potential PET-MAD-S 1.6 cooled 6 melts of about 99 atoms (starting temperature 4400 to 4500 K) at 97 to 290 K/ps, with its pressure corrected to DFT's, to 45% of their starting temperature, and then to 300 K in a few ps. VASP, in r²SCAN+rVV10 without spin, then relaxed each glass's atoms and volume at 0 K. Springs kept the hot anions from pairing. So fast a quench leaves more disorder than a real glass has, and the composition may really crystallise or unmix.", "cell": "Number 6 of 6. One cell's values scatter about the glass's.", "atoms_in_the_cell": {"Hf": 24, "O": 61, "Sr": 13}, "structure": {"method": "A learned potential's quench, last relaxed in r²SCAN+rVV10 by our DFT code.", "cubic_cell_side_angstrom": 11.196, "positions_angstrom": {"Hf": [[1.47, 2.27, 5.96], [4.44, 1.05, 3.46], [4.98, 4.96, 4.75], [10.5, 11.16, 6.27], [5.71, 1.78, 10.65], [9.63, 9.15, 8.9], [6.16, 4.08, 7.81], [2.83, 3.19, 9.56], [2.89, 3.73, 2.5], [2.16, 10.02, 8.57], [4.52, 1.36, 7.0], [2.92, 6.88, 3.11], [1.62, 7.99, 11.14], [6.25, 7.59, 2.82], [0.6, 5.01, 0.21], [0.89, 5.14, 4.79], [11.15, 1.57, 9.55], [8.48, 5.38, 3.43], [7.38, 2.1, 5.39], [10.65, 10.38, 0.4], [6.59, 7.19, 7.85], [6.77, 2.86, 2.24], [8.99, 3.53, 0.2], [0.5, 8.11, 6.39]], "O": [[9.16, 9.12, 11.13], [5.45, 1.39, 1.45], [0.82, 3.53, 9.65], [0.01, 1.49, 7.43], [6.07, 7.57, 0.85], [0.4, 9.94, 7.48], [1.61, 3.25, 4.12], [1.98, 6.22, 10.18], [9.94, 11.13, 9.67], [4.82, 3.26, 3.4], [10.21, 7.63, 7.71], [6.46, 8.38, 6.32], [0.41, 9.1, 9.92], [3.04, 9.32, 10.23], [5.42, 5.66, 6.69], [8.3, 7.22, 2.6], [7.74, 8.29, 9.09], [3.45, 1.34, 5.28], [7.91, 3.46, 3.95], [2.85, 1.67, 2.4], [6.68, 5.88, 4.12], [1.73, 0.62, 9.36], [4.24, 5.38, 2.47], [0.91, 6.15, 6.54], [0.16, 3.75, 6.06], [0.63, 0.77, 4.93], [5.48, 3.23, 5.97], [3.77, 1.75, 10.43], [2.4, 8.47, 7.11], [5.72, 2.16, 8.57], [7.45, 5.43, 8.52], [6.61, 9.4, 3.23], [10.68, 3.68, 1.31], [7.96, 4.7, 1.65], [6.24, 0.57, 6.27], [3.04, 5.34, 4.95], [8.41, 1.96, 1.54], [0.14, 6.88, 0.84], [9.93, 10.62, 2.25], [0.24, 1.07, 0.37], [6.66, 0.11, 10.41], [8.98, 0.95, 5.27], [9.91, 5.14, 10.49], [3.82, 10.84, 7.69], [2.55, 3.95, 0.48], [2.84, 2.63, 7.55], [1.05, 9.53, 1.32], [7.86, 3.13, 7.08], [4.34, 4.41, 9.13], [10.26, 5.81, 4.17], [4.99, 7.35, 8.91], [10.59, 9.38, 5.11], [1.45, 7.75, 4.29], [6.72, 3.37, 0.04], [4.59, 7.41, 4.07], [3.09, 7.66, 1.33], [6.55, 1.26, 3.65], [1.56, 5.34, 2.65], [8.95, 10.3, 7.36], [9.32, 2.58, 9.68], [3.84, 10.4, 3.47]], "Sr": [[10.51, 8.07, 2.85], [7.57, 10.8, 1.57], [1.5, 10.23, 3.61], [4.42, 5.9, 11.18], [4.38, 9.25, 5.66], [9.97, 4.75, 7.98], [2.59, 0.2, 0.53], [5.51, 9.18, 10.27], [3.1, 6.2, 7.73], [7.95, 0.95, 8.47], [10.5, 1.79, 2.89], [8.34, 6.91, 0.01], [7.84, 9.85, 5.21]]}}, "density": {"method": "The volume that VASP's r²SCAN+rVV10 gave after the learned potential's quench.", "known_error": "It was 4% from the measured density (root mean square) in 45 oxide glasses and dense films.", "g_per_cm3": 7.57}, "thermal_conductivity": {"method": "Calculated by the harmonic theory of Allen and Feldman, in r²SCAN+rVV10 without spin, by our plane-wave PAW DFT code. That relaxed the cell's atoms again at its volume, to 0.003 eV/Å, and found its force constants by perturbation theory, at 500 eV and Γ. They were interpolated to 4×4×4 wavevectors, with the long-ranged forces of the Born charges. A mode's diffusivity sums its couplings to the others by the heat flux, and we gave that sum's delta function a Gaussian's standard deviation of 0.98 meV, which is four spacings of the lower half of the modes. The modes have Bose–Einstein statistics, and the structure is frozen at every temperature. Anharmonicity, the long free paths of sound waves, any electrons' heat and a film's interfaces are left out.", "known_error": "It usually reads low, and it failed its check on films. For about 55 bulk oxide glasses at room temperature, it gave a median 0.8 of the measured value, and 0.65 to 1.1 for eight in ten. About a quarter of those were measured as diffusivities, which we multiplied by our own heat capacities. For 19 oxide and nitride films the median was 0.8 too, but that range was 0.5 to 1.6, and it predicted the changes between one laboratory's films no better than assuming none. In–Zn and In–Ga–Zn oxides read 0.45 to 0.75, and no oxide of Hf or Zr could be checked. Other temperatures are nearly unchecked, and the cold values can be much lower still, as Si₃N₄'s was at 100 K.", "at_300_k_w_per_m_k": 0.691, "along_x_y_and_z_at_300_k_w_per_m_k": [0.705, 0.718, 0.649], "by_temperature_w_per_m_k": {"100 K": 0.385, "150 K": 0.503, "200 K": 0.588, "250 K": 0.648, "300 K": 0.691, "400 K": 0.743, "500 K": 0.771, "600 K": 0.788}}, "dielectric_response": {"method": "Perturbation theory in r²SCAN+rVV10 by our DFT code, on a shifted 2×2×2 mesh, with the ions' part from the harmonic modes at Γ. One soft mode can dominate that part in a cell.", "known_error": "These weren't themselves checked against measurements. In 356 oxide cells both constants were a median 2% above those of a method in VASP, whose static constant erred by about 25% against measured oxides. That one was 1.6 to 1.8 times too high for five of nine films with much La or Zr, and only 0.4 to 0.6 of the four highest measured constants, those of Nb₂O₅, SrTa₂O₆, LaLuO₃ and a bismuth borate.", "electronic_dielectric_constant": 3.8, "static_dielectric_constant": 18.3, "mean_born_charges_e": {"Hf": 4.58, "O": -2.35, "Sr": 2.58}}, "notes_on_the_results": {"remarks": ["1 of the 6 melts showed Bragg peaks at first, and ended amorphous only when cooled again, faster."]}, "run_times": ["r²SCAN+rVV10 relaxation, perturbation theory with a field and Allen–Feldman sums in our DFT code (98 atoms): 815 s on 16 vCPUs (AMD EPYC)."]}